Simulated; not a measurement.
{"formula": "TiFe6Ge6", "space_group": "P6/mmm", "property": "plasma frequency and Fermi velocity", "method": {"name": "r²SCAN", "program": "The DFT code and BoltzTraP2 26.3.1", "known_error": "In our tests on 28 metals, its plasma frequencies missed the measured ones by 13% in the median and were mostly too high, most of all in the magnets Fe and FeSn, at 1.7 and 2.6 times the measured."}, "notes": ["BoltzTraP2 interpolated the bands from 259 irreducible k-points. The sums over the Fermi surface are at 300 K, without spin–orbit coupling. The plasma frequency is Drude's, unscreened. All electrons are taken to have one mean free path λ, which isn't calculated. Correlations that make electrons heavier are left out.", "These are the figures of the magnetic order that is given, and can change much with that order.", "The remaining notes are on the crystal's structure and ground state.", "r²SCAN puts the magnetic metals Cr, Fe and Co too low in energy beside many of their compounds, so one that has been made can seem unstable, most of all where that element is among its competing phases.", "r²SCAN can give a metal moments that are too large, or that the real one lacks, and can choose the wrong order."], "caution": "Some of these results are doubtful; see the notes after them.", "structure": {"cell": {"a": 5.024, "c": 8.077}, "sites": [["Ti", "1a", 0, 0, 0], ["Fe", "6i", 0.5, 0, 0.2494], ["Ge", "2c", "1/3", "2/3", 0], ["Ge", "2d", "1/3", "2/3", 0.5], ["Ge", "2e", 0, 0, 0.3308]], "relaxed_in": "r²SCAN", "starting_structure": "a calculated one from the Materials Project"}, "values": {"plasma_frequency_eV": 0.76, "rms_fermi_velocity_1e5_m_per_s": 1.7, "resistivity_times_mean_free_path_1e-16_ohm_m2": 187, "lowest_plasma_frequency_eV": 0.69, "highest_plasma_frequency_eV": 0.86, "resistivity_times_mean_free_path_along_best_axis_1e-16_ohm_m2": 150, "resistivity_times_mean_free_path_along_worst_axis_1e-16_ohm_m2": 213}, "ground_state": {"method": "r²SCAN", "program": "dft", "energy_above_hull_meV_per_atom": 7, "magnetic_order": "antiferromagnetic"}, "notes_on_the_results": {"notes": ["The plasma frequency is 0.69 eV in the ab plane and 0.86 along c, with a root mean square of 0.76.", "The resistivity times λ is 213 × 10⁻¹⁶ Ω m² in the ab plane and 150 along c, with a harmonic mean of 187.", "In this method it has few carriers, whose number rests on a slight overlap of the bands, so these figures are only rough."]}, "run_times": {"this_property": ["r²SCAN single point with band energies, 5 runs (13 atoms, 600 k-points, spin-polarised): from 26 s (bands at 105 k-points) to 72 s (bands at 320 k-points) on 16 vCPUs (AMD EPYC), summing to 3.7 min.", "BoltzTraP2, band interpolation and Boltzmann transport, 3 runs (13 atoms): from 5 s (10 bands, 48 irreducible k-points) to 5 s (10 bands, 259 irreducible k-points) on 4 vCPUs (AMD EPYC), summing to 15 s.", "Together these used 60 vCPU-minutes."]}}